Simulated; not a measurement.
{"formula": "SrPa(BO3)2", "space_group": "R-3", "property": "effective masses", "method": {"name": "r²SCAN without spin–orbit coupling or phonons, as the bare bands' conductivity masses, averaged over each edge's carriers at 300 K", "program": "The DFT code and BoltzTraP2 26.3.1", "known_error": "We have no test on magnets or on bands as narrow as its holes', whose masses depend strongly on the functional, and whose real carriers often hop as small polarons."}, "notes": ["A carrier's mass is the harmonic mean over directions.", "The distance to the next band is the least at one k-point, among the states within 0.1 eV of the edge.", "A density-of-states mass is that of one band with both spins which would hold as many carriers.", "The moments are held in their order, which a real crystal may have lost at 300 K. Another order, even of nearly the same energy, can halve or double a heavy mass.", "Values are capped at 50 mₑ. A heavier mass is only rough, and the interpolation's noise can make it far too light.", "In reality an actinide's 5f bands are much changed by spin–orbit coupling and by correlation, which are left out, so the figures for any edge that is made of them are only a rough guide.", "The remaining notes are on the crystal's structure and ground state.", "Few compounds of Pa have been made, so a missing competing phase is likelier than usual.", "A partly filled 5f shell has several states in r²SCAN, and a calculation can end in one that is up to 0.1 eV per atom above the lowest, with another gap and another ranking of the magnetic orders.", "r²SCAN puts the filled 5f levels of protactinium too high and the empty ones too low, so the real gap may be much wider than r²SCAN's, as it was by 1.5 to 2 eV in our tests of three dioxides.", "r²SCAN can choose the wrong magnetic order, or give one to a crystal that really has none."], "caution": "Some of these results are doubtful; see the notes after them.", "structure": {"cell": {"a": 5.167, "c": 17.614}, "sites": [["Sr", "3a", 0, 0, 0], ["Pa", "3b", 0, 0, 0.5], ["B", "6c", 0, 0, 0.2452], ["O", "18f", 0.0301, 0.2804, 0.2452]], "relaxed_in": "r²SCAN", "starting_structure": "a calculated one from the Alexandria database"}, "values": {"electron_mass_mₑ": 1.8, "electron_masses_by_direction_mₑ": {"in the ab plane": 1.7, "along c": 2.1}, "electron_density_of_states_mass_mₑ": 1.1, "effective_density_of_conduction_states_at_300_K_per_cm3": 3e+19, "conduction_bottom_at": "Γ", "distance_to_the_next_conduction_band_of_its_spin_eV": 0.63, "distance_to_the_conduction_bottom_of_the_other_spin_eV": 0.38, "hole_mass_mₑ": "over 50", "hole_masses_by_direction_mₑ": {"in the ab plane": "over 50", "along c": "over 50"}, "hole_density_of_states_mass_mₑ": 36, "effective_density_of_valence_states_at_300_K_per_cm3": 5.5e+21, "valence_top_at": "Γ", "distance_to_the_next_valence_band_of_its_spin_eV": "over 3", "distance_to_the_valence_top_of_the_other_spin_eV": "over 3"}, "ground_state": {"method": "r²SCAN", "program": "dft", "energy_above_hull_meV_per_atom": 59, "magnetic_order": "ferromagnetic", "kind_of_order_is_decided_in_this_method": false}, "notes_on_the_results": {"notes": ["Holes, whose edge lies at Γ: 1500 mₑ in the ab plane and 20000 along c, with a harmonic mean of 2200. Their density-of-states mass, that of one band with both spins which would hold as many carriers as all their valleys do, is 36.2 mₑ. At the edge's own wavevector, the next band of its spin lies 3.64 eV lower. Among the states within 0.1 eV of the edge, that vertical distance is no smaller. The other spin's edge lies about 3.62 eV lower.", "The gap of these bands, 1.10 eV, is well under HSE06's, 3.02, so their edges may be other states than the real ones, or have other shapes.", "The remaining notes are on the crystal's structure and ground state.", "The ground state's moments on protactinium are the spins alone, without the orbital moments that spin–orbit coupling brings. The real moments on protactinium, and their order, may be quite different, or they may vanish.", "The magnetic order is undecided, since the lowest states are too close to rank with confidence.", "The gap depends on the order: in r²SCAN and on the same k-points, another state, with opposed spins and no net moment, has a gap that is 0.09 eV wider."]}, "run_times": {"this_property": ["r²SCAN single point with band energies, 5 runs (10 atoms, 392 k-points, spin-polarised): from 11 s (bands at 1 k-point) to 23 s (bands at 78 k-points) on 16 vCPUs (Intel Xeon), summing to 83 s.", "BoltzTraP2, band interpolation and Boltzmann transport (10 atoms, 3 bands, 139 irreducible k-points): 9 s on 4 vCPUs (Intel Xeon).", "Together these used 23 vCPU-minutes."]}}